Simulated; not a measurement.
{"material": "amorphous Si₆₁Al₁₅Mg₁₃Ca₁₁ oxynitride with 45% N", "nominal_atomic_percent": {"Al": 6.31, "Ca": 4.63, "Mg": 5.47, "N": 26.06, "O": 31.85, "Si": 25.68}, "how_its_cells_were_made": "The learned potential PET-MAD-S 1.6 cooled 6 melts of about 101 atoms (starting temperature 3400 to 4200 K) at 74 to 92 K/ps, with its pressure corrected to DFT's, to 45% of their starting temperature, and then to 300 K in a few ps. VASP, in r²SCAN+rVV10 without spin, then relaxed each glass's atoms and volume at 0 K. Springs kept the hot anions from pairing. So fast a quench leaves more disorder than a real glass has, and the composition may really crystallise or unmix.", "cell": "Number 1 of 6. One cell's values scatter about the glass's.", "atoms_in_the_cell": {"Al": 6, "Ca": 5, "Mg": 5, "N": 26, "O": 32, "Si": 26}, "structure": {"method": "A learned potential's quench, last relaxed in r²SCAN+rVV10 by our DFT code.", "cubic_cell_side_angstrom": 10.501, "positions_angstrom": {"Al": [[10.05, 8.71, 4.2], [4.45, 2.66, 2.53], [10.08, 5.57, 8.42], [6.47, 4.25, 7.19], [10.42, 1.58, 1.42], [9.01, 4.73, 1.61]], "Ca": [[8.77, 8.42, 0.82], [10.4, 8.58, 8.11], [2.19, 0.65, 8.9], [4.35, 4.12, 9.43], [1.97, 1.18, 4.12]], "Mg": [[2.09, 9.59, 1.35], [4.96, 1.31, 7.72], [6.9, 6.45, 8.9], [4.56, 8.13, 10.29], [0.74, 6.47, 5.56]], "N": [[4.67, 2.02, 4.24], [5.69, 7.37, 4.33], [1.35, 2.79, 7.94], [0.22, 1.57, 10.14], [2.85, 3.67, 5.58], [1.7, 5.92, 1.64], [2.09, 3.64, 0.04], [9.09, 2.31, 8.02], [6.22, 0.48, 0.22], [5.64, 0.02, 5.84], [8.56, 4.32, 3.47], [5.6, 4.61, 4.62], [7.13, 8.35, 6.46], [8.38, 8.92, 3.28], [8.8, 6.77, 7.99], [2.8, 3.57, 2.8], [0.31, 4.76, 6.86], [6.15, 10.08, 3.18], [9.87, 4.24, 9.68], [3.1, 6.08, 4.09], [0.05, 3.37, 2.15], [7.06, 4.36, 8.86], [5.08, 3.12, 7.02], [10.23, 2.46, 5.28], [2.96, 5.24, 7.98], [8.73, 10.13, 9.54]], "O": [[6.57, 7.62, 1.81], [4.22, 1.75, 9.52], [0.63, 8.39, 0.61], [8.11, 2.59, 0.09], [1.52, 7.4, 7.08], [6.58, 8.46, 9.73], [10.48, 10.34, 4.73], [9.75, 7.88, 5.73], [0.91, 7.65, 3.74], [5.0, 5.61, 2.26], [7.95, 6.18, 5.21], [9.69, 6.33, 1.05], [3.62, 9.91, 0.0], [8.34, 0.88, 1.79], [5.92, 6.09, 7.03], [8.19, 1.17, 4.2], [3.64, 10.03, 4.55], [0.28, 0.18, 7.87], [7.7, 3.78, 6.02], [6.48, 0.05, 8.12], [4.36, 8.17, 6.52], [5.37, 6.26, 10.31], [0.86, 6.49, 9.39], [3.37, 0.13, 7.17], [0.77, 4.79, 4.23], [3.1, 8.19, 2.22], [7.41, 5.21, 1.1], [3.11, 7.77, 9.19], [3.89, 1.23, 1.68], [6.08, 2.69, 1.78], [8.5, 0.15, 6.41], [0.94, 0.46, 2.24]], "Si": [[5.1, 0.4, 4.27], [7.03, 10.02, 6.65], [6.12, 6.1, 1.22], [2.41, 4.49, 4.17], [10.32, 3.05, 6.98], [7.08, 1.75, 0.96], [10.06, 3.66, 3.87], [1.72, 4.14, 1.57], [8.39, 3.45, 9.2], [7.81, 0.05, 3.13], [9.72, 0.88, 8.89], [4.62, 3.29, 5.45], [6.63, 8.37, 3.27], [4.5, 0.74, 0.27], [0.78, 3.15, 9.62], [2.06, 4.17, 7.12], [2.34, 6.74, 8.3], [4.1, 9.71, 6.13], [8.42, 7.19, 6.42], [7.44, 4.68, 4.72], [0.69, 6.77, 0.55], [4.82, 5.94, 3.84], [7.07, 10.0, 9.56], [2.24, 7.04, 2.89], [5.74, 7.4, 6.1], [9.39, 0.92, 5.27]]}}, "density": {"method": "The volume that VASP's r²SCAN+rVV10 gave after the learned potential's quench.", "known_error": "It was 4% from the measured density (root mean square) in 45 oxide glasses and dense films.", "g_per_cm3": 3.0}, "thermal_conductivity": {"method": "Calculated by the harmonic theory of Allen and Feldman, in r²SCAN+rVV10 without spin, by our plane-wave PAW DFT code. That relaxed the cell's atoms again at its volume, to 0.003 eV/Å, and found its force constants by perturbation theory, at 500 eV and Γ. They were interpolated to 4×4×4 wavevectors, with the long-ranged forces of the Born charges. A mode's diffusivity sums its couplings to the others by the heat flux, and we gave that sum's delta function a Gaussian's standard deviation of 1.5 meV, which is four spacings of the lower half of the modes. The modes have Bose–Einstein statistics, and the structure is frozen at every temperature. Anharmonicity, the long free paths of sound waves, any electrons' heat and a film's interfaces are left out.", "known_error": "It usually reads low, and it failed its check on films. For about 55 bulk oxide glasses at room temperature, it gave a median 0.8 of the measured value, and 0.65 to 1.1 for eight in ten. About a quarter of those were measured as diffusivities, which we multiplied by our own heat capacities. For 19 oxide and nitride films the median was 0.8 too, but that range was 0.5 to 1.6, and it predicted the changes between one laboratory's films no better than assuming none. In–Zn and In–Ga–Zn oxides read 0.45 to 0.75, and no oxide of Hf or Zr could be checked. Other temperatures are nearly unchecked, and the cold values can be much lower still, as Si₃N₄'s was at 100 K.", "at_300_k_w_per_m_k": 1.06, "along_x_y_and_z_at_300_k_w_per_m_k": [0.978, 1.09, 1.1], "by_temperature_w_per_m_k": {"100 K": 0.437, "150 K": 0.672, "200 K": 0.842, "250 K": 0.965, "300 K": 1.06, "400 K": 1.17, "500 K": 1.25, "600 K": 1.29}}, "dielectric_response": {"method": "Perturbation theory in r²SCAN+rVV10 by our DFT code, on a shifted 2×2×2 mesh, with the ions' part from the harmonic modes at Γ. One soft mode can dominate that part in a cell.", "known_error": "These weren't themselves checked against measurements. In 356 oxide cells both constants were a median 2% above those of a method in VASP, whose static constant erred by about 25% against measured oxides. That one was 1.6 to 1.8 times too high for five of nine films with much La or Zr, and only 0.4 to 0.6 of the four highest measured constants, those of Nb₂O₅, SrTa₂O₆, LaLuO₃ and a bismuth borate.", "electronic_dielectric_constant": 3.34, "static_dielectric_constant": 8.86, "mean_born_charges_e": {"Al": 2.76, "Ca": 2.46, "Mg": 2.12, "N": -2.26, "O": -1.9, "Si": 3.09}}, "run_times": ["r²SCAN+rVV10 relaxation, perturbation theory with a field and Allen–Feldman sums in our DFT code (100 atoms): 376 s on 16 vCPUs (AMD EPYC)."]}